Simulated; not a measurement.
{"formula": "RuSb2", "space_group": "Pnnm", "property": "relaxed structure and ground state", "method": {"name": "BEEF-vdW", "program": "VASP 6.6.1", "in_general": "The crystal is relaxed with density functional theory in VASP, a plane-wave PAW code, using BEEF-vdW, a nonlocal van der Waals functional that was trained on molecules, solids and surfaces, with spin. DFT starts from a learned potential's guess (PET-MAD or PET-OMat) where that lies near the starting structure, and from the starting structure too where the guess goes far. A few collinear magnetic orders are tried wherever a moment survives, and the relaxation keeps the starting symmetry unless such an order lowers it. All this is at 0 K, for perfectly ordered crystals, without zero-point energy, spin–orbit coupling or a Hubbard U. VASP gives the energies, forces and stresses, and our own optimiser moves the atoms and the cell, with the stress corrected for the finite cutoff."}, "structure": {"cell": {"a": 6.054, "b": 6.797, "c": 3.244}, "sites": [["Ru", "2a", 0, 0, 0], ["Sb", "4g", 0.182, 0.3579, 0]], "relaxed_in": "BEEF-vdW", "starting_structure": "a measured one from the Crystallography Open Database", "before_relaxation": {"space_group": "Pnnm", "cell": {"a": 5.951, "b": 6.674, "c": 3.179}, "sites": [["Ru", "2a", 0, 0, 0], ["Sb", "4g", 0.1812, 0.359, 0]]}}, "values": {"volume_Å3_per_atom": 22.25, "density_g_per_cm3": 8.57, "formation_energy_eV_per_atom": -0.182, "band_gap_eV": 0.07, "least_direct_gap_eV": 0.47, "magnetic_order": "none"}, "measured": ["Measured at an unlisted temperature: a = 5.951 Å, b = 6.674 Å and c = 3.179 Å (Acta Chemica Scandinavica A 31, 253, 1977; COD 9009915). The relaxed volume is 5.7% larger. In the measured cell, the relaxed fractional coordinates put every atom within 0.01 Å of its measured place."], "notes_on_the_results": {"notes": ["Relaxed RuSb₂: space group Pnnm, 6 atoms in the primitive cell, 22.25 Å³ per atom, 8.57 g/cm³", "Neighbours: Ru has 6 Sb (2 at 2.67 and 4 at 2.70 Å) and 2 Ru at 3.24 Å. Sb has 3 Ru (1 at 2.67 and 2 at 2.70 Å) and 1 Sb at 2.93 Å.", "Formation energy: −0.182 eV per atom, from hcp Ru (space group P6_3/mmc) and rhombohedral Sb (space group R-3m).", "Magnetism: no moments survive from a start with parallel spins.", "Band gap (BEEF-vdW): 0.07 eV, indirect, from the zone-boundary point k = (0.5, 0.5, 0.5) to a point near k = (0, 0, 0.3). The least direct gap is 0.47 eV, at a point near k = (0, 0.3, 0.27). Here k is in the reciprocal axes of the conventional cell."]}, "run_times": {"this_calculation": ["VASP, BEEF-vdW single point, 3 runs (6 atoms): from 42 s (32 k-points, spin-polarised, light settings) to 51 s (160 k-points) on 16 vCPUs, summing to 2.2 min.", "The learned potential PET-OMat, finite-difference Hessian to precondition DFT's relaxation (6 atoms): 8 s on 4 vCPUs (AMD EPYC).", "VASP, BEEF-vdW relaxation (6 atoms, 160 k-points, 3 steps): 66 s on 16 vCPUs (AMD EPYC).", "VASP, BEEF-vdW single point with band energies (6 atoms, 160 k-points, bands at 234 k-points): 2.7 min on 16 vCPUs (Intel Xeon).", "Together these used 97 vCPU-minutes."]}}